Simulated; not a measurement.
{"subject": "a clean grain boundary", "material": "Al (fcc)", "boundary": "Σ25 (710)[001] symmetric tilt boundary", "method": "Plane-wave PAW DFT in our DFT code, at 0 K, without vibrations or spin–orbit coupling. The cell is a periodic bicrystal of 102 atoms, with two equivalent boundaries about 15 Å apart. r²SCAN relaxed its atoms (to 0.01 eV/Å, from a shaken start in place of the program's test for saddles) and its third vector, with the other two held at r²SCAN's bulk lattice. The boundary's energy is the bicrystal's excess over the perfect crystal, on the same k-points in the plane. The work of separation is the energy to part one boundary into two faces in the same repeat, so it has no plastic work and no larger reconstruction. The faces are as the cut leaves them, and may keep part of the boundary. r²SCAN relaxed the faces on a coarser mesh, and their energy is on the bicrystal's. The values in PBEsol and RPBE are single points on r²SCAN's structures, scaled evenly to each method's own bulk volume. The bicrystal's mesh has 96 k-points, a Gaussian smearing of 0.15 eV is extrapolated to none, and the smooth cutoff's middle is 450 eV in r²SCAN, 450 eV in PBEsol and 450 eV in RPBE. The search for lower electronic states was on for these energies.", "search": "Potentials only proposed the structures. 2,779 trials, many with annealing, varied the grains' slide and the boundary's number of atoms, in repeats of up to 2 coincidence cells. Most ran on the learned potential NEP89, and the learned potential PET-MAD ranked the best. The first two searches, which were independent, ended on the same energy. r²SCAN relaxed 4 candidates, and this is the lowest that ended soundly, or the simplest within 0.003 J/m² plus 0.7% of it. The cut is the weakest that the potential found among 81 flat and wavy ones.", "lab_check": "This sort missed its lab check, of clean boundaries in metals. The median of three of our higher-energy boundaries stood for a polycrystal. The energies were measured hot, and ours are at 0 K. Works of separation are unchecked.", "our_tests": "These are of samples from all our crystals. Of 62 boundaries searched again, about three times as long and from other seeds, 4 fell by 3 to 5% in energy and no other by over 1%. In 30, grains 1.7 times as thick changed the energy by 1.3% on average (at most 6.5%), and the excess volume by 0.03 Å (10% of its mean). Relaxing 13 again, with no symmetry and the program's own tolerances and test for saddles, left 12 within 0.5%, while one grain of the other transformed. On six, VASP's r²SCAN was within 3% of our DFT code's in the work of separation, and in the energy within 4%, or 0.003 J/m² for a twin of 0.02.", "geometry": {"relation": "The upper grain is the lower one turned by 180° about the boundary's normal.", "disorientation_deg": 16.3, "lower_grain's_directions": {"x": "[001]", "y": "[1-70]"}, "r²SCAN_lattice_constants_A": [3.995, 3.995, 3.995], "in_series": ["symmetric tilt about [001], at 16.3° (the tilt angle, which is 0° on (100))"]}, "boundary_energy_J_m2": {"r²SCAN": 0.623, "PBEsol": 0.531, "RPBE": 0.47}, "work_of_separation_J_m2": {"r²SCAN": 1.64, "PBEsol": 1.77, "RPBE": 1.34}, "agreement": "The methods agree on the sign of the boundary's energy, and span 25% of r²SCAN's value. The methods agree on the sign of the work of separation, and span 26% of r²SCAN's value.", "r²SCAN_form": {"about": "A bond joins atoms within 3.41 Å. An atom is disturbed if its nearest shells, of twelve or more atoms, lie, as a root mean square, over a tenth of the shortest bond from their places in either grain. A hole's radius is the distance from its middle to the nearest nucleus. Counts are for one boundary.", "excess_volume_A3_per_A2": 0.34, "repeat_in_coincidence_cells": 1, "repeat's_area_A2": 56.4, "the_boundary's_plane_is": "a mirror", "disturbed_atoms_per_nm2": 23.0, "net_bonds_missing_per_nm2": 10.6, "bonds_cut_in_separation_per_nm2": 42.5, "shortest_distances_A": {"bicrystal": {"Al–Al": 2.49}, "bulk": {"Al–Al": 2.82}}, "roomiest_hole's_radius_A": {"bicrystal": 2.46, "bulk": 2.0}}, "r²SCAN_sites": {"about": "The 12 most disturbed of the boundary's unlike sites, and then the bulk's.", "columns": ["element", "height_over_the_boundary_A", "in_each_repeat", "bonds", "shortest_bond_A", "mean_bond_A", "voronoi_volume_A3"], "rows": [["Al", 1.25, 2, 9, 2.49, 2.76, 17.1], ["Al", 0.0, 1, 14, 2.87, 3.12, 20.5], ["Al", 1.41, 2, 10, 2.66, 2.81, 17.9], ["Al", 0.0, 1, 10, 2.66, 2.7, 15.2], ["Al", 0.0, 1, 12, 2.87, 2.92, 17.7], ["Al", 1.79, 2, 11, 2.69, 2.79, 16.4], ["Al", 0.0, 1, 12, 2.77, 2.8, 15.6], ["Al", 0.0, 1, 12, 2.81, 2.85, 16.4], ["Al", 2.49, 2, 12, 2.64, 2.91, 17.1], ["Al", 3.02, 2, 12, 2.69, 2.85, 16.2], ["Al", 2.13, 2, 12, 2.74, 2.89, 16.9], ["Al", 2.04, 2, 12, 2.77, 2.85, 16.3], ["Al", "bulk", null, 12, 2.82, 2.82, 15.9]]}, "r²SCAN_other_forms": [{"repeat_in_coincidence_cells": 2, "boundary_energy_J_m2": 0.634, "excess_volume_A3_per_A2": 0.34}, {"repeat_in_coincidence_cells": 1, "boundary_energy_J_m2": 0.646, "excess_volume_A3_per_A2": 0.34}], "r²SCAN_structure": {"about": "The relaxed bicrystal, in Cartesian Å. One boundary lies at z = 14.75, and the other at about 0.", "cell": [[3.995, 0.0, 0.0], [0.0, 14.123, 0.0], [0.0, 0.0, 29.5]], "atoms": ["Al 1.00 1.08 0.00", "Al 3.00 13.15 0.00", "Al 1.00 11.09 0.00", "Al 3.00 3.08 0.00", "Al 1.00 5.02 0.00", "Al 3.00 9.21 1.25", "Al 1.00 7.27 1.41", "Al 3.00 5.26 1.79", "Al 1.00 3.19 1.98", "Al 3.00 1.21 2.04", "Al 1.00 13.38 2.13", "Al 3.00 11.53 2.49", "Al 1.00 9.55 3.02", "Al 3.00 7.50 3.38", "Al 1.00 5.51 3.67", "Al 3.00 3.48 3.91", "Al 1.00 1.49 4.09", "Al 3.00 13.69 4.30", "Al 1.00 11.78 4.58", "Al 3.00 9.81 4.96", "Al 1.00 7.80 5.29", "Al 3.00 5.77 5.60", "Al 1.00 3.76 5.86", "Al 3.00 1.79 6.12", "Al 1.00 13.98 6.36", "Al 3.00 12.05 6.62", "Al 1.00 10.08 6.91", "Al 3.00 8.07 7.21", "Al 1.00 6.05 7.54", "Al 3.00 4.04 7.84", "Al 1.00 2.08 8.13", "Al 3.00 0.15 8.39", "Al 1.00 12.33 8.63", "Al 3.00 10.36 8.89", "Al 1.00 8.35 9.15", "Al 3.00 6.33 9.46", "Al 1.00 4.31 9.79", "Al 3.00 2.34 10.17", "Al 1.00 0.43 10.45", "Al 3.00 12.64 10.66", "Al 1.00 10.64 10.84", "Al 3.00 8.62 11.08", "Al 1.00 6.63 11.37", "Al 3.00 4.57 11.73", "Al 1.00 2.59 12.26", "Al 3.00 0.75 12.62", "Al 1.00 12.91 12.71", "Al 3.00 10.93 12.77", "Al 1.00 8.87 12.96", "Al 3.00 6.85 13.34", "Al 1.00 4.91 13.50", "Al 3.00 13.04 14.75", "Al 1.00 0.97 14.75", "Al 3.00 3.03 14.75", "Al 1.00 11.05 14.75", "Al 3.00 9.11 14.75", "Al 1.00 4.91 16.00", "Al 3.00 6.85 16.16", "Al 1.00 8.87 16.54", "Al 3.00 10.93 16.73", "Al 1.00 12.91 16.79", "Al 3.00 0.75 16.88", "Al 1.00 2.59 17.24", "Al 3.00 4.57 17.77", "Al 1.00 6.63 18.13", "Al 3.00 8.62 18.42", "Al 1.00 10.64 18.66", "Al 3.00 12.64 18.84", "Al 1.00 0.43 19.05", "Al 3.00 2.34 19.33", "Al 1.00 4.31 19.71", "Al 3.00 6.33 20.04", "Al 1.00 8.35 20.35", "Al 3.00 10.36 20.61", "Al 1.00 12.33 20.87", "Al 3.00 0.15 21.11", "Al 1.00 2.08 21.37", "Al 3.00 4.04 21.66", "Al 1.00 6.05 21.96", "Al 3.00 8.07 22.29", "Al 1.00 10.08 22.59", "Al 3.00 12.05 22.88", "Al 1.00 13.98 23.14", "Al 3.00 1.79 23.38", "Al 1.00 3.76 23.64", "Al 3.00 5.77 23.90", "Al 1.00 7.80 24.21", "Al 3.00 9.81 24.54", "Al 1.00 11.78 24.92", "Al 3.00 13.69 25.21", "Al 1.00 1.49 25.41", "Al 3.00 3.48 25.59", "Al 1.00 5.51 25.83", "Al 3.00 7.50 26.12", "Al 1.00 9.55 26.48", "Al 3.00 11.53 27.01", "Al 1.00 13.38 27.37", "Al 3.00 1.21 27.46", "Al 1.00 3.19 27.52", "Al 3.00 5.26 27.71", "Al 1.00 7.27 28.09", "Al 3.00 9.21 28.25"]}, "run_times": ["search for the boundary's low forms, on the learned potential NEP89 (in LAMMPS) and the learned potential PET-MAD, 2 runs: 421 to 857 s each on 16 vCPUs (Intel Xeon).", "r²SCAN relaxation of the bulk, in our DFT code (1 atoms): 8 s on 16 vCPUs (AMD EPYC).", "r²SCAN relaxation of one form of the boundary, with single points of it and of the perfect crystal, in our DFT code (194 atoms): 242 s on 32 vCPUs (AMD EPYC).", "r²SCAN relaxation of one form of the boundary, with single points of it and of the perfect crystal, in our DFT code, 3 runs (94 to 102 atoms): 127 to 213 s each on 16 vCPUs (AMD EPYC).", "r²SCAN single points of the bicrystal and the perfect crystal, in our DFT code, 2 runs (102 to 194 atoms): 93 to 153 s each on 32 vCPUs (AMD EPYC).", "search for the weakest cut, on the learned potential PET-MAD (102 atoms): 122 s on 16 vCPUs (AMD EPYC).", "r²SCAN relaxation and single point of the cleaved cell, in our DFT code (102 atoms): 144 s on 32 vCPUs (AMD EPYC).", "PBEsol relaxation of the bulk, in our DFT code (1 atoms): 8 s on 16 vCPUs (AMD EPYC).", "PBEsol single points of the bicrystal and the perfect crystal, in our DFT code (102 atoms): 142 s on 16 vCPUs (Intel Xeon).", "PBEsol single point of the cleaved cell, in our DFT code (102 atoms): 91 s on 32 vCPUs (AMD EPYC).", "RPBE relaxation of the bulk, in our DFT code (1 atoms): 9 s on 16 vCPUs (AMD EPYC).", "RPBE single points of the bicrystal and the perfect crystal, in our DFT code (102 atoms): 115 s on 16 vCPUs (AMD EPYC).", "RPBE single point of the cleaved cell, in our DFT code (102 atoms): 106 s on 32 vCPUs (AMD EPYC).", "r²SCAN single points of the bicrystal and the perfect crystal, in our DFT code (94 atoms): 585 s on 16 vCPUs (Intel Xeon)."]}